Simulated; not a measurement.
{"material": "amorphous Sc₀.₉Ta₀.₁O₁.₆ on 4H-SiC", "family": "amorphous insulators on GaN and silicon carbide", "design": {"channel": "4H-SiC", "host": "Sc", "guest": "Ta", "share": 0.1, "nitrogen": 0}, "what": "one periodic stack of partly crystallised Sc₀.₉Ta₀.₁O₁.₆ and 4H-SiC(0001), with two interfaces", "formula": "Sc34Ta4C120H24O73Si120", "method": "Quenched from the melt with the learned potential PET-MAD, and partly relaxed in r²SCAN with the channel's inner planes held. The barriers use this stack's line-up, HSE06 edges for the channel, and dielectric-dependent PBE0 edges for the vibrating glass. The channel is two mirrored halves, whose backs are capped with hydrogen and face each other across a gap.", "check_against_measurements": {"summary": "Barriers for holes were compared with 18 photoemission values from three groups, mostly of simple oxides on GaN. A change of insulator within one group's values was 0.63 eV off, against 1.03 eV for predicting no change, but among the metal oxides alone it was hardly better than predicting no change. Barriers for electrons failed the same check (1.6 eV off, no better than no change), and oxynitrides, the interface's own dipole and the other properties are unchecked.", "properties": {"barrier for holes": {"bar": "missed, with an error in a change of 0.63 eV, where 0.5 was allowed and predicting no change gives 1.03", "least_change_taken_as_resolved": "0.65 eV"}}, "failed": {"barrier for electrons": "an error in a change of 1.63 eV, against a bar of 0.50 and 1.60 for predicting no change"}}, "known_limit": "Against 12 measured cases on GaN and SiC, ten of this method's conduction edges were within about 0.8 eV, as often high as low. MgO's was about 3 eV too low, and that of an oxide of Al and Ti 1.5 eV too high. So a change in the barrier for electrons between insulators was no better than predicting none.", "caveats": ["By our own rule, a cell is partly crystallised if its cations' strongest Bragg peak is over half a perfect crystal's. Glassy ones have 0.15 to 0.4 of it, and some lie between.", "The hybrid's gaps of these glasses can miss those of real films by about 2 eV either way. Silica's is 9.9 eV against a measured 8.9 (Afanas'ev and Stesmans, 2000), and MgO's barriers on GaN are 2.3 eV for holes and 0.1 for electrons, against a measured 1.2 and 2.8 (Supardan and colleagues, 2019)."], "caution": "Some of these results are doubtful; see the notes after them.", "quench_ps": 13.8, "partly_crystallised": true, "strongest_bragg_peak_of_the_cations": 0.614, "barriers_ev": {"electrons": 0.283, "holes": 2.332}, "r2scan_gap_at_one_k_point_ev": 2.412, "largest_force_left_ev_angstrom": 0.146, "structure_from_learned_potential": {"lattice_angstrom": [[9.228, 5.328, 0.0], [-9.228, 5.328, 0.0], [0.0, 0.0, 43.398]], "sites_fractional": [["Si", 0.002, 0.4999, 0.6313], ["Si", 0.1661, 0.8316, 0.6321], ["Si", 0.0026, 0.0012, 0.6321], ["Si", 0.1681, 0.3344, 0.6324], ["Si", 0.3346, 0.6684, 0.6322], ["Si", 0.3383, 0.1703, 0.6311], ["Si", 0.5012, 0.502, 0.6311], ["Si", 0.668, 0.8361, 0.632], ["Si", 0.5002, 0.0011, 0.6318], ["Si", 0.668, 0.3359, 0.6302], ["Si", 0.8345, 0.6683, 0.6312], ["Si", 0.8351, 0.1689, 0.6322], ["C", 0.1678, 0.6671, 0.6171], ["C", 0.3333, 0.0005, 0.6178], ["C", 0.1699, 0.1689, 0.6175], ["C", 0.3337, 0.5008, 0.6174], ["C", 0.5012, 0.8351, 0.6174], ["C", 0.5016, 0.3359, 0.6162], ["C", 0.6677, 0.669, 0.6173], ["C", 0.8353, 0.002, 0.6177], ["C", 0.6678, 0.1676, 0.6174], ["C", 0.8358, 0.5018, 0.6169], ["C", 0.0014, 0.8342, 0.6172], ["C", 0.0017, 0.3333, 0.6174], ["Si", 0.1669, 0.6667, 0.5737], ["Si", 0.333, 0.9999, 0.5738], ["Si", 0.1672, 0.1672, 0.5738], ["Si", 0.3331, 0.5, 0.5738], ["Si", 0.5001, 0.8335, 0.5738], ["Si", 0.4999, 0.3337, 0.5731], ["Si", 0.6667, 0.6672, 0.5736], ["Si", 0.8336, 0.0004, 0.5739], ["Si", 0.6669, 0.1665, 0.5736], ["Si", 0.8339, 0.5005, 0.5734], ["Si", 0.0003, 0.8335, 0.5737], ["Si", 0.0004, 0.3331, 0.5737], ["C", 0.1667, 0.5, 0.5591], ["C", 0.3333, 0.8333, 0.5591], ["C", 0.1667, 1.0, 0.5591], ["C", 0.3333, 0.3333, 0.5591], ["C", 0.5, 0.6667, 0.5591], ["C", 0.5, 0.1667, 0.5591], ["C", 0.6667, 0.5, 0.5591], ["C", 0.8333, 0.8333, 0.5591], ["C", 0.6667, 1.0, 0.5591], ["C", 0.8333, 0.3333, 0.5591], ["C", 0.0, 0.6667, 0.5591], ["C", 0.0, 0.1667, 0.5591], ["Si", 0.1667, 0.5, 0.5154], ["Si", 0.3333, 0.8333, 0.5154], ["Si", 0.1667, 1.0, 0.5154], ["Si", 0.3333, 0.3333, 0.5154], ["Si", 0.5, 0.6667, 0.5154], ["Si", 0.5, 0.1667, 0.5154], ["Si", 0.6667, 0.5, 0.5154], ["Si", 0.8333, 0.8333, 0.5154], ["Si", 0.6667, 1.0, 0.5154], ["Si", 0.8333, 0.3333, 0.5154], ["Si", 0.0, 0.6667, 0.5154], ["Si", 0.0, 0.1667, 0.5154], ["C", 0.1667, 0.6667, 0.5009], ["C", 0.3333, 0.0, 0.5009], ["C", 0.1667, 0.1667, 0.5009], ["C", 0.3333, 0.5, 0.5009], ["C", 0.5, 0.8333, 0.5009], ["C", 0.5, 0.3333, 0.5009], ["C", 0.6667, 0.6667, 0.5009], ["C", 0.8333, 0.0, 0.5009], ["C", 0.6667, 0.1667, 0.5009], ["C", 0.8333, 0.5, 0.5009], ["C", 0.0, 0.8333, 0.5009], ["C", 0.0, 0.3333, 0.5009], ["Si", 0.1667, 0.6667, 0.4574], ["Si", 0.3333, 0.0, 0.4574], ["Si", 0.1667, 0.1667, 0.4574], ["Si", 0.3333, 0.5, 0.4574], ["Si", 0.5, 0.8333, 0.4574], ["Si", 0.5, 0.3333, 0.4574], ["Si", 0.6667, 0.6667, 0.4574], ["Si", 0.8333, 0.0, 0.4574], ["Si", 0.6667, 0.1667, 0.4574], ["Si", 0.8333, 0.5, 0.4574], ["Si", 0.0, 0.8333, 0.4574], ["Si", 0.0, 0.3333, 0.4574], ["C", 1.0, 0.5, 0.443], ["C", 0.1667, 0.8333, 0.443], ["C", 0.0, 0.0, 0.443], ["C", 0.1667, 0.3333, 0.443], ["C", 0.3333, 0.6667, 0.443], ["C", 0.3333, 0.1667, 0.443], ["C", 0.5, 0.5, 0.443], ["C", 0.6667, 0.8333, 0.443], ["C", 0.5, 1.0, 0.443], ["C", 0.6667, 0.3333, 0.443], ["C", 0.8333, 0.6667, 0.443], ["C", 0.8333, 0.1667, 0.443], ["Si", 1.0, 0.5, 0.3994], ["Si", 0.1667, 0.8333, 0.3994], ["Si", 0.0, 0.0, 0.3994], ["Si", 0.1667, 0.3333, 0.3994], ["Si", 0.3333, 0.6667, 0.3994], ["Si", 0.3333, 0.1667, 0.3994], ["Si", 0.5, 0.5, 0.3994], ["Si", 0.6667, 0.8333, 0.3994], ["Si", 0.5, 1.0, 0.3994], ["Si", 0.6667, 0.3333, 0.3994], ["Si", 0.8333, 0.6667, 0.3994], ["Si", 0.8333, 0.1667, 0.3994], ["C", 0.1667, 0.6667, 0.3849], ["C", 0.3333, 0.0, 0.3849], ["C", 0.1667, 0.1667, 0.3849], ["C", 0.3333, 0.5, 0.3849], ["C", 0.5, 0.8333, 0.3849], ["C", 0.5, 0.3333, 0.3849], ["C", 0.6667, 0.6667, 0.3849], ["C", 0.8333, 0.0, 0.3849], ["C", 0.6667, 0.1667, 0.3849], ["C", 0.8333, 0.5, 0.3849], ["C", 0.0, 0.8333, 0.3849], ["C", 0.0, 0.3333, 0.3849], ["H", 0.1667, 0.6667, 0.3602], ["H", 0.3333, 0.0, 0.3602], ["H", 0.1667, 0.1667, 0.3602], ["H", 0.3333, 0.5, 0.3602], ["H", 0.5, 0.8333, 0.3602], ["H", 0.5, 0.3333, 0.3602], ["H", 0.6667, 0.6667, 0.3602], ["H", 0.8333, 0.0, 0.3602], ["H", 0.6667, 0.1667, 0.3602], ["H", 0.8333, 0.5, 0.3602], ["H", 0.0, 0.8333, 0.3602], ["H", 0.0, 0.3333, 0.3602], ["Si", 0.9988, 0.5007, 0.9986], ["Si", 0.1626, 0.8346, 0.0001], ["Si", 0.9992, 0.0012, 0.9985], ["Si", 0.1645, 0.3328, 0.9996], ["Si", 0.3319, 0.6692, 0.0017], ["Si", 0.3311, 0.1685, 0.9988], ["Si", 0.5013, 0.5025, 1.0], ["Si", 0.666, 0.8351, 0.9992], ["Si", 0.501, 0.0038, 0.0004], ["Si", 0.6655, 0.3339, 0.9987], ["Si", 0.8312, 0.6677, 0.9986], ["Si", 0.8326, 0.1678, 0.9987], ["C", 0.1639, 0.6672, 0.0145], ["C", 0.3323, 0.0023, 0.014], ["C", 0.1658, 0.1679, 0.0141], ["C", 0.3325, 0.5006, 0.0139], ["C", 0.4997, 0.836, 0.0146], ["C", 0.4995, 0.3343, 0.0137], ["C", 0.666, 0.668, 0.0143], ["C", 0.8328, 0.0019, 0.0136], ["C", 0.6672, 0.1693, 0.014], ["C", 0.832, 0.5007, 0.0133], ["C", 0.9966, 0.8337, 0.0139], ["C", 0.9993, 0.3344, 0.0137], ["Si", 0.1657, 0.6665, 0.058], ["Si", 0.3331, 0.0006, 0.0577], ["Si", 0.1664, 0.1667, 0.0576], ["Si", 0.3332, 0.4998, 0.0579], ["Si", 0.5002, 0.834, 0.0581], ["Si", 0.5001, 0.3334, 0.0576], ["Si", 0.6669, 0.667, 0.0578], ["Si", 0.8334, 0.0004, 0.0574], ["Si", 0.667, 0.1673, 0.0578], ["Si", 0.8331, 0.5001, 0.0573], ["Si", 0.999, 0.8333, 0.0576], ["Si", 0.9998, 0.3333, 0.0576], ["C", 0.1667, 0.5, 0.0724], ["C", 0.3333, 0.8333, 0.0724], ["C", 0.1667, 1.0, 0.0724], ["C", 0.3333, 0.3333, 0.0724], ["C", 0.5, 0.6667, 0.0724], ["C", 0.5, 0.1667, 0.0724], ["C", 0.6667, 0.5, 0.0724], ["C", 0.8333, 0.8333, 0.0724], ["C", 0.6667, 1.0, 0.0724], ["C", 0.8333, 0.3333, 0.0724], ["C", 0.0, 0.6667, 0.0724], ["C", 0.0, 0.1667, 0.0724], ["Si", 0.1667, 0.5, 0.116], ["Si", 0.3333, 0.8333, 0.116], ["Si", 0.1667, 1.0, 0.116], ["Si", 0.3333, 0.3333, 0.116], ["Si", 0.5, 0.6667, 0.116], ["Si", 0.5, 0.1667, 0.116], ["Si", 0.6667, 0.5, 0.116], ["Si", 0.8333, 0.8333, 0.116], ["Si", 0.6667, 1.0, 0.116], ["Si", 0.8333, 0.3333, 0.116], ["Si", 0.0, 0.6667, 0.116], ["Si", 0.0, 0.1667, 0.116], ["C", 0.1667, 0.6667, 0.1306], ["C", 0.3333, 0.0, 0.1306], ["C", 0.1667, 0.1667, 0.1306], ["C", 0.3333, 0.5, 0.1306], ["C", 0.5, 0.8333, 0.1306], ["C", 0.5, 0.3333, 0.1306], ["C", 0.6667, 0.6667, 0.1306], ["C", 0.8333, 0.0, 0.1306], ["C", 0.6667, 0.1667, 0.1306], ["C", 0.8333, 0.5, 0.1306], ["C", 0.0, 0.8333, 0.1306], ["C", 0.0, 0.3333, 0.1306], ["Si", 0.1667, 0.6667, 0.1741], ["Si", 0.3333, 0.0, 0.1741], ["Si", 0.1667, 0.1667, 0.1741], ["Si", 0.3333, 0.5, 0.1741], ["Si", 0.5, 0.8333, 0.1741], ["Si", 0.5, 0.3333, 0.1741], ["Si", 0.6667, 0.6667, 0.1741], ["Si", 0.8333, 0.0, 0.1741], ["Si", 0.6667, 0.1667, 0.1741], ["Si", 0.8333, 0.5, 0.1741], ["Si", 0.0, 0.8333, 0.1741], ["Si", 0.0, 0.3333, 0.1741], ["C", 1.0, 0.5, 0.1884], ["C", 0.1667, 0.8333, 0.1884], ["C", 0.0, 0.0, 0.1884], ["C", 0.1667, 0.3333, 0.1884], ["C", 0.3333, 0.6667, 0.1884], ["C", 0.3333, 0.1667, 0.1884], ["C", 0.5, 0.5, 0.1884], ["C", 0.6667, 0.8333, 0.1884], ["C", 0.5, 1.0, 0.1884], ["C", 0.6667, 0.3333, 0.1884], ["C", 0.8333, 0.6667, 0.1884], ["C", 0.8333, 0.1667, 0.1884], ["Si", 1.0, 0.5, 0.2321], ["Si", 0.1667, 0.8333, 0.2321], ["Si", 0.0, 0.0, 0.2321], ["Si", 0.1667, 0.3333, 0.2321], ["Si", 0.3333, 0.6667, 0.2321], ["Si", 0.3333, 0.1667, 0.2321], ["Si", 0.5, 0.5, 0.2321], ["Si", 0.6667, 0.8333, 0.2321], ["Si", 0.5, 1.0, 0.2321], ["Si", 0.6667, 0.3333, 0.2321], ["Si", 0.8333, 0.6667, 0.2321], ["Si", 0.8333, 0.1667, 0.2321], ["C", 0.1667, 0.6667, 0.2466], ["C", 0.3333, 0.0, 0.2466], ["C", 0.1667, 0.1667, 0.2466], ["C", 0.3333, 0.5, 0.2466], ["C", 0.5, 0.8333, 0.2466], ["C", 0.5, 0.3333, 0.2466], ["C", 0.6667, 0.6667, 0.2466], ["C", 0.8333, 0.0, 0.2466], ["C", 0.6667, 0.1667, 0.2466], ["C", 0.8333, 0.5, 0.2466], ["C", 0.0, 0.8333, 0.2466], ["C", 0.0, 0.3333, 0.2466], ["H", 0.1667, 0.6667, 0.2713], ["H", 0.3333, 0.0, 0.2713], ["H", 0.1667, 0.1667, 0.2713], ["H", 0.3333, 0.5, 0.2713], ["H", 0.5, 0.8333, 0.2713], ["H", 0.5, 0.3333, 0.2713], ["H", 0.6667, 0.6667, 0.2713], ["H", 0.8333, 0.0, 0.2713], ["H", 0.6667, 0.1667, 0.2713], ["H", 0.8333, 0.5, 0.2713], ["H", 0.0, 0.8333, 0.2713], ["H", 0.0, 0.3333, 0.2713], ["Sc", 0.9977, 0.3306, 0.9305], ["Ta", 0.3462, 0.0298, 0.8754], ["O", 0.6555, 0.3398, 0.6677], ["O", 0.8079, 0.177, 0.734], ["Sc", 0.6684, 0.1478, 0.9295], ["O", 0.5013, 0.5007, 0.6692], ["O", 0.0182, 0.5143, 0.8414], ["O", 0.5998, 0.6914, 0.7884], ["Sc", 0.4963, 0.3318, 0.9324], ["Sc", 0.981, 0.3374, 0.7018], ["Sc", 0.9901, 0.8325, 0.8736], ["O", 0.2068, 0.9952, 0.7891], ["Ta", 0.0768, 0.863, 0.7556], ["Sc", 0.7893, 0.8417, 0.8143], ["Sc", 0.5479, 0.8207, 0.7581], ["O", 0.0109, 0.0087, 0.9614], ["O", 0.1759, 0.4666, 0.7275], ["O", 0.1744, 0.008, 0.8957], ["Sc", 0.2176, 0.3401, 0.7591], ["O", 0.9159, 0.4009, 0.7863], ["O", 0.6589, 0.5149, 0.7185], ["O", 0.6634, 0.8291, 0.9621], ["O", 0.4929, 0.6558, 0.9055], ["O", 0.2064, 0.4879, 0.7883], ["Sc", 0.3972, 0.604, 0.8123], ["O", 0.3276, 0.6443, 0.8523], ["O", 0.4855, 0.1562, 0.9042], ["O", 0.347, 0.156, 0.8427], ["O", 0.5989, 0.1835, 0.7947], ["O", 0.5032, 0.0057, 0.962], ["O", 0.6584, 0.3293, 0.9602], ["O", 0.3319, 0.8441, 0.8969], ["Sc", 0.3269, 0.841, 0.9426], ["O", 0.9989, 0.4943, 0.6691], ["O", 0.7287, 0.9923, 0.7851], ["O", 0.9733, 0.9865, 0.8424], ["O", 0.4985, 1.0, 0.6697], ["O", 0.5004, 0.5038, 0.9613], ["O", 0.9945, 0.4963, 0.9607], ["Sc", 0.9836, 0.6464, 0.698], ["O", 0.8429, 0.1759, 0.8415], ["Ta", 0.5272, 0.3387, 0.6989], ["Sc", 0.6693, 0.5654, 0.8656], ["Sc", 0.3074, 0.4458, 0.8728], ["O", 0.044, 0.1919, 0.7869], ["O", 0.7578, 0.9125, 0.7276], ["O", 0.1718, 0.8393, 0.8507], ["Sc", 0.6664, 0.0104, 0.6978], ["O", 0.1636, 0.8194, 0.67], ["O", 0.3364, 0.6655, 0.6696], ["O", 0.6647, 0.5089, 0.9103], ["Sc", 0.3386, 0.5195, 0.9368], ["O", 0.6942, 0.4627, 0.7817], ["O", 0.5579, 0.2269, 0.7263], ["Sc", 0.8538, 0.5222, 0.93], ["O", 0.1781, 0.4971, 0.9048], ["O", 0.9821, 0.6598, 0.8963], ["O", 0.6889, 0.4133, 0.843], ["Sc", 0.0194, 0.3442, 0.821], ["Ta", 0.8881, 0.0663, 0.7557], ["Sc", 0.0922, 0.5576, 0.7595], ["Sc", 0.8694, 0.5357, 0.8162], ["O", 0.6605, 0.002, 0.8989], ["O", 0.66, 0.8759, 0.8432], ["O", 0.3315, 0.3425, 0.9104], ["O", 0.0024, 0.1683, 0.9061], ["O", 0.833, 0.1741, 0.6704], ["O", 0.8366, 0.6711, 0.669], ["Sc", 0.728, 0.7278, 0.7022], ["O", 0.9172, 0.762, 0.7264], ["O", 0.8297, 0.3337, 0.912], ["O", 0.1658, 0.8349, 0.9626], ["O", 0.3307, 0.1789, 0.9607], ["O", 0.4916, 0.9172, 0.7262], ["Sc", 0.7336, 0.3115, 0.7584], ["O", 0.2055, 0.0054, 0.7253], ["O", 0.8303, 0.1763, 0.9609], ["O", 0.1671, 0.3335, 0.671], ["Sc", 0.8451, 0.0375, 0.8765], ["O", 0.4549, 0.9752, 0.8451], ["Sc", 0.3245, 0.9142, 0.704], ["O", 0.4834, 0.507, 0.8445], ["Sc", 0.1709, 0.1442, 0.6962], ["O", 0.8101, 0.8179, 0.8932], ["O", 0.8221, 0.661, 0.9606], ["O", 0.3959, 0.7863, 0.7905], ["Sc", 0.1427, 0.6382, 0.8754], ["O", 0.0144, 0.0079, 0.6693], ["Sc", 0.1531, 0.1275, 0.8213], ["Sc", 0.527, 0.3115, 0.8138], ["O", 0.3951, 0.3741, 0.7846], ["O", 0.3553, 0.3397, 0.7196], ["Sc", 0.2754, 0.8676, 0.8107], ["O", 0.1651, 0.3363, 0.9609], ["O", 0.0657, 0.714, 0.7856], ["O", 0.9219, 0.4673, 0.7269], ["O", 0.0518, 0.1788, 0.7278], ["Sc", 0.1475, 0.136, 0.9304], ["Sc", 0.6519, 0.0615, 0.8222], ["Sc", 0.5047, 0.8182, 0.8773], ["O", 0.3307, 0.6731, 0.9633], ["Sc", 0.567, 0.5248, 0.7603], ["O", 0.9328, 0.915, 0.7734], ["Sc", 0.6916, 0.7127, 0.9312], ["Sc", 0.3492, 0.5266, 0.6976], ["O", 0.1736, 0.3089, 0.8416], ["O", 0.8371, 0.699, 0.8358], ["O", 0.1585, 0.7471, 0.7304], ["O", 0.5141, 0.6495, 0.7287], ["O", 0.3531, 0.1829, 0.6698], ["O", 0.6727, 0.8433, 0.6701]]}, "structure_after_r2scan": {"lattice_angstrom": [[9.228, 5.328, 0.0], [-9.228, 5.328, 0.0], [0.0, 0.0, 43.398]], "sites_fractional": [["Si", 0.0009, 0.4983, 0.6314], ["Si", 0.1652, 0.83, 0.6323], ["Si", 0.0014, 0.9994, 0.6322], ["Si", 0.1669, 0.3328, 0.6326], ["Si", 0.3337, 0.6672, 0.6326], ["Si", 0.3376, 0.1686, 0.6312], ["Si", 0.5006, 0.5005, 0.6313], ["Si", 0.6672, 0.8344, 0.6321], ["Si", 0.4997, 0.9997, 0.632], ["Si", 0.667, 0.3346, 0.6304], ["Si", 0.8341, 0.6669, 0.6314], ["Si", 0.8338, 0.1672, 0.6322], ["C", 0.167, 0.6658, 0.6173], ["C", 0.3327, 0.9991, 0.618], ["C", 0.169, 0.1674, 0.6178], ["C", 0.3332, 0.4998, 0.6177], ["C", 0.5005, 0.8337, 0.6176], ["C", 0.5009, 0.3347, 0.6164], ["C", 0.6672, 0.6675, 0.6176], ["C", 0.8344, 0.0007, 0.6178], ["C", 0.6669, 0.1667, 0.6176], ["C", 0.8348, 0.5004, 0.6171], ["C", 0.0007, 0.833, 0.6173], ["C", 0.0007, 0.332, 0.6176], ["Si", 0.1667, 0.6664, 0.5737], ["Si", 0.3329, 0.9995, 0.5738], ["Si", 0.1671, 0.167, 0.5738], ["Si", 0.333, 0.4997, 0.5738], ["Si", 0.5, 0.8333, 0.5738], ["Si", 0.4997, 0.3335, 0.5732], ["Si", 0.6667, 0.6669, 0.5737], ["Si", 0.8334, 0.0001, 0.5739], ["Si", 0.6667, 0.1663, 0.5737], ["Si", 0.8338, 0.5002, 0.5735], ["Si", 0.0002, 0.8332, 0.5737], ["Si", 0.0002, 0.3329, 0.5737], ["C", 0.1667, 0.5, 0.5591], ["C", 0.3333, 0.8333, 0.5591], ["C", 0.1667, 1.0, 0.5591], ["C", 0.3333, 0.3333, 0.5591], ["C", 0.5, 0.6667, 0.5591], ["C", 0.5, 0.1667, 0.5591], ["C", 0.6667, 0.5, 0.5591], ["C", 0.8333, 0.8333, 0.5591], ["C", 0.6667, 1.0, 0.5591], ["C", 0.8333, 0.3333, 0.5591], ["C", 0.0, 0.6667, 0.5591], ["C", 0.0, 0.1667, 0.5591], ["Si", 0.1667, 0.5, 0.5154], ["Si", 0.3333, 0.8333, 0.5154], ["Si", 0.1667, 1.0, 0.5154], ["Si", 0.3333, 0.3333, 0.5154], ["Si", 0.5, 0.6667, 0.5154], ["Si", 0.5, 0.1667, 0.5154], ["Si", 0.6667, 0.5, 0.5154], ["Si", 0.8333, 0.8333, 0.5154], ["Si", 0.6667, 1.0, 0.5154], ["Si", 0.8333, 0.3333, 0.5154], ["Si", 0.0, 0.6667, 0.5154], ["Si", 0.0, 0.1667, 0.5154], ["C", 0.1667, 0.6667, 0.5009], ["C", 0.3333, 0.0, 0.5009], ["C", 0.1667, 0.1667, 0.5009], ["C", 0.3333, 0.5, 0.5009], ["C", 0.5, 0.8333, 0.5009], ["C", 0.5, 0.3333, 0.5009], ["C", 0.6667, 0.6667, 0.5009], ["C", 0.8333, 0.0, 0.5009], ["C", 0.6667, 0.1667, 0.5009], ["C", 0.8333, 0.5, 0.5009], ["C", 0.0, 0.8333, 0.5009], ["C", 0.0, 0.3333, 0.5009], ["Si", 0.1667, 0.6667, 0.4574], ["Si", 0.3333, 0.0, 0.4574], ["Si", 0.1667, 0.1667, 0.4574], ["Si", 0.3333, 0.5, 0.4574], ["Si", 0.5, 0.8333, 0.4574], ["Si", 0.5, 0.3333, 0.4574], ["Si", 0.6667, 0.6667, 0.4574], ["Si", 0.8333, 0.0, 0.4574], ["Si", 0.6667, 0.1667, 0.4574], ["Si", 0.8333, 0.5, 0.4574], ["Si", 0.0, 0.8333, 0.4574], ["Si", 0.0, 0.3333, 0.4574], ["C", 1.0, 0.5, 0.443], ["C", 0.1667, 0.8333, 0.443], ["C", 0.0, 0.0, 0.443], ["C", 0.1667, 0.3333, 0.443], ["C", 0.3333, 0.6667, 0.443], ["C", 0.3333, 0.1667, 0.443], ["C", 0.5, 0.5, 0.443], ["C", 0.6667, 0.8333, 0.443], ["C", 0.5, 1.0, 0.443], ["C", 0.6667, 0.3333, 0.443], ["C", 0.8333, 0.6667, 0.443], ["C", 0.8333, 0.1667, 0.443], ["Si", 1.0, 0.5, 0.3994], ["Si", 0.1667, 0.8333, 0.3994], ["Si", 0.0, 0.0, 0.3994], ["Si", 0.1667, 0.3333, 0.3994], ["Si", 0.3333, 0.6667, 0.3994], ["Si", 0.3333, 0.1667, 0.3994], ["Si", 0.5, 0.5, 0.3994], ["Si", 0.6667, 0.8333, 0.3994], ["Si", 0.5, 1.0, 0.3994], ["Si", 0.6667, 0.3333, 0.3994], ["Si", 0.8333, 0.6667, 0.3994], ["Si", 0.8333, 0.1667, 0.3994], ["C", 0.1667, 0.6667, 0.3849], ["C", 0.3333, 0.0, 0.3849], ["C", 0.1667, 0.1667, 0.3849], ["C", 0.3333, 0.5, 0.3849], ["C", 0.5, 0.8333, 0.3849], ["C", 0.5, 0.3333, 0.3849], ["C", 0.6667, 0.6667, 0.3849], ["C", 0.8333, 0.0, 0.3849], ["C", 0.6667, 0.1667, 0.3849], ["C", 0.8333, 0.5, 0.3849], ["C", 0.0, 0.8333, 0.3849], ["C", 0.0, 0.3333, 0.3849], ["H", 0.1667, 0.6667, 0.3602], ["H", 0.3333, 0.0, 0.3602], ["H", 0.1667, 0.1667, 0.3602], ["H", 0.3333, 0.5, 0.3602], ["H", 0.5, 0.8333, 0.3602], ["H", 0.5, 0.3333, 0.3602], ["H", 0.6667, 0.6667, 0.3602], ["H", 0.8333, 0.0, 0.3602], ["H", 0.6667, 0.1667, 0.3602], ["H", 0.8333, 0.5, 0.3602], ["H", 0.0, 0.8333, 0.3602], ["H", 0.0, 0.3333, 0.3602], ["Si", 0.9988, 0.4991, 0.9989], ["Si", 0.1632, 0.8331, 0.0003], ["Si", 0.9993, 0.9997, 0.999], ["Si", 0.1642, 0.3311, 0.9999], ["Si", 0.3321, 0.6677, 0.0017], ["Si", 0.331, 0.1668, 0.9993], ["Si", 0.5014, 0.5008, 0.0001], ["Si", 0.6661, 0.8331, 0.9994], ["Si", 0.5008, 0.0017, 0.0008], ["Si", 0.6653, 0.332, 0.999], ["Si", 0.8315, 0.666, 0.999], ["Si", 0.8322, 0.1657, 0.9991], ["C", 0.1642, 0.6658, 0.0145], ["C", 0.3325, 0.001, 0.0141], ["C", 0.1658, 0.1666, 0.0143], ["C", 0.3326, 0.4994, 0.0138], ["C", 0.4998, 0.8342, 0.0147], ["C", 0.4995, 0.333, 0.0137], ["C", 0.6662, 0.6665, 0.0144], ["C", 0.8327, 0.0001, 0.0137], ["C", 0.6669, 0.1675, 0.0141], ["C", 0.8321, 0.4991, 0.0134], ["C", 0.9971, 0.8323, 0.014], ["C", 0.9991, 0.3328, 0.0138], ["Si", 0.1657, 0.6662, 0.058], ["Si", 0.333, 0.0003, 0.0578], ["Si", 0.1664, 0.1665, 0.0577], ["Si", 0.3331, 0.4996, 0.0579], ["Si", 0.5002, 0.8337, 0.0581], ["Si", 0.5, 0.3332, 0.0576], ["Si", 0.6668, 0.6666, 0.0578], ["Si", 0.8333, 0.0, 0.0574], ["Si", 0.6668, 0.1669, 0.0578], ["Si", 0.833, 0.4997, 0.0574], ["Si", 0.9991, 0.8329, 0.0576], ["Si", 0.9997, 0.333, 0.0576], ["C", 0.1667, 0.5, 0.0724], ["C", 0.3333, 0.8333, 0.0724], ["C", 0.1667, 1.0, 0.0724], ["C", 0.3333, 0.3333, 0.0724], ["C", 0.5, 0.6667, 0.0724], ["C", 0.5, 0.1667, 0.0724], ["C", 0.6667, 0.5, 0.0724], ["C", 0.8333, 0.8333, 0.0724], ["C", 0.6667, 1.0, 0.0724], ["C", 0.8333, 0.3333, 0.0724], ["C", 0.0, 0.6667, 0.0724], ["C", 0.0, 0.1667, 0.0724], ["Si", 0.1667, 0.5, 0.116], ["Si", 0.3333, 0.8333, 0.116], ["Si", 0.1667, 1.0, 0.116], ["Si", 0.3333, 0.3333, 0.116], ["Si", 0.5, 0.6667, 0.116], ["Si", 0.5, 0.1667, 0.116], ["Si", 0.6667, 0.5, 0.116], ["Si", 0.8333, 0.8333, 0.116], ["Si", 0.6667, 1.0, 0.116], ["Si", 0.8333, 0.3333, 0.116], ["Si", 0.0, 0.6667, 0.116], ["Si", 0.0, 0.1667, 0.116], ["C", 0.1667, 0.6667, 0.1306], ["C", 0.3333, 0.0, 0.1306], ["C", 0.1667, 0.1667, 0.1306], ["C", 0.3333, 0.5, 0.1306], ["C", 0.5, 0.8333, 0.1306], ["C", 0.5, 0.3333, 0.1306], ["C", 0.6667, 0.6667, 0.1306], ["C", 0.8333, 0.0, 0.1306], ["C", 0.6667, 0.1667, 0.1306], ["C", 0.8333, 0.5, 0.1306], ["C", 0.0, 0.8333, 0.1306], ["C", 0.0, 0.3333, 0.1306], ["Si", 0.1667, 0.6667, 0.1741], ["Si", 0.3333, 0.0, 0.1741], ["Si", 0.1667, 0.1667, 0.1741], ["Si", 0.3333, 0.5, 0.1741], ["Si", 0.5, 0.8333, 0.1741], ["Si", 0.5, 0.3333, 0.1741], ["Si", 0.6667, 0.6667, 0.1741], ["Si", 0.8333, 0.0, 0.1741], ["Si", 0.6667, 0.1667, 0.1741], ["Si", 0.8333, 0.5, 0.1741], ["Si", 0.0, 0.8333, 0.1741], ["Si", 0.0, 0.3333, 0.1741], ["C", 1.0, 0.5, 0.1884], ["C", 0.1667, 0.8333, 0.1884], ["C", 0.0, 0.0, 0.1884], ["C", 0.1667, 0.3333, 0.1884], ["C", 0.3333, 0.6667, 0.1884], ["C", 0.3333, 0.1667, 0.1884], ["C", 0.5, 0.5, 0.1884], ["C", 0.6667, 0.8333, 0.1884], ["C", 0.5, 1.0, 0.1884], ["C", 0.6667, 0.3333, 0.1884], ["C", 0.8333, 0.6667, 0.1884], ["C", 0.8333, 0.1667, 0.1884], ["Si", 1.0, 0.5, 0.2321], ["Si", 0.1667, 0.8333, 0.2321], ["Si", 0.0, 0.0, 0.2321], ["Si", 0.1667, 0.3333, 0.2321], ["Si", 0.3333, 0.6667, 0.2321], ["Si", 0.3333, 0.1667, 0.2321], ["Si", 0.5, 0.5, 0.2321], ["Si", 0.6667, 0.8333, 0.2321], ["Si", 0.5, 1.0, 0.2321], ["Si", 0.6667, 0.3333, 0.2321], ["Si", 0.8333, 0.6667, 0.2321], ["Si", 0.8333, 0.1667, 0.2321], ["C", 0.1667, 0.6667, 0.2466], ["C", 0.3333, 0.0, 0.2466], ["C", 0.1667, 0.1667, 0.2466], ["C", 0.3333, 0.5, 0.2466], ["C", 0.5, 0.8333, 0.2466], ["C", 0.5, 0.3333, 0.2466], ["C", 0.6667, 0.6667, 0.2466], ["C", 0.8333, 0.0, 0.2466], ["C", 0.6667, 0.1667, 0.2466], ["C", 0.8333, 0.5, 0.2466], ["C", 0.0, 0.8333, 0.2466], ["C", 0.0, 0.3333, 0.2466], ["H", 0.1667, 0.6667, 0.2713], ["H", 0.3333, 0.0, 0.2713], ["H", 0.1667, 0.1667, 0.2713], ["H", 0.3333, 0.5, 0.2713], ["H", 0.5, 0.8333, 0.2713], ["H", 0.5, 0.3333, 0.2713], ["H", 0.6667, 0.6667, 0.2713], ["H", 0.8333, 0.0, 0.2713], ["H", 0.6667, 0.1667, 0.2713], ["H", 0.8333, 0.5, 0.2713], ["H", 0.0, 0.8333, 0.2713], ["H", 0.0, 0.3333, 0.2713], ["Sc", 0.997, 0.3255, 0.931], ["Ta", 0.3447, 0.0221, 0.8754], ["O", 0.6554, 0.3379, 0.6681], ["O", 0.8077, 0.1729, 0.7346], ["Sc", 0.668, 0.1414, 0.93], ["O", 0.5, 0.498, 0.6696], ["O", 0.019, 0.51, 0.8414], ["O", 0.602, 0.6878, 0.789], ["Sc", 0.4956, 0.3261, 0.9327], ["Sc", 0.9786, 0.3341, 0.7015], ["Sc", 0.9915, 0.827, 0.874], ["O", 0.2082, 0.9892, 0.7892], ["Ta", 0.0783, 0.859, 0.7555], ["Sc", 0.7912, 0.8383, 0.8143], ["Sc", 0.5471, 0.8157, 0.7584], ["O", 0.0105, 0.0062, 0.9619], ["O", 0.1728, 0.4609, 0.7276], ["O", 0.175, 0.0013, 0.8965], ["Sc", 0.2156, 0.3357, 0.7587], ["O", 0.9138, 0.3952, 0.7867], ["O", 0.6585, 0.5124, 0.7185], ["O", 0.6623, 0.825, 0.9623], ["O", 0.4923, 0.6486, 0.9051], ["O", 0.2023, 0.4817, 0.7882], ["Sc", 0.3953, 0.5898, 0.8119], ["O", 0.3293, 0.6361, 0.8522], ["O", 0.4824, 0.1468, 0.9048], ["O", 0.3465, 0.1509, 0.843], ["O", 0.6005, 0.1828, 0.796], ["O", 0.5025, 0.0019, 0.9623], ["O", 0.6583, 0.326, 0.9605], ["O", 0.3321, 0.8372, 0.8968], ["Sc", 0.3279, 0.8387, 0.9425], ["O", 0.9978, 0.4919, 0.6693], ["O", 0.7292, 0.9886, 0.7855], ["O", 0.9746, 0.9823, 0.8431], ["O", 0.4986, 0.9978, 0.67], ["O", 0.5005, 0.5008, 0.9614], ["O", 0.9941, 0.4927, 0.961], ["Sc", 0.9842, 0.6441, 0.6978], ["O", 0.8439, 0.1702, 0.842], ["Ta", 0.5262, 0.3359, 0.6989], ["Sc", 0.6716, 0.5641, 0.8664], ["Sc", 0.3081, 0.4395, 0.8732], ["O", 0.0431, 0.1875, 0.7869], ["O", 0.7563, 0.9064, 0.7279], ["O", 0.1732, 0.834, 0.8509], ["Sc", 0.6656, 0.0049, 0.6975], ["O", 0.1618, 0.8178, 0.6703], ["O", 0.3343, 0.6642, 0.6701], ["O", 0.6645, 0.5037, 0.9108], ["Sc", 0.3382, 0.5157, 0.9371], ["O", 0.6933, 0.4585, 0.7824], ["O", 0.5548, 0.2256, 0.7271], ["Sc", 0.8532, 0.5172, 0.9306], ["O", 0.1781, 0.4922, 0.905], ["O", 0.9842, 0.6545, 0.8969], ["O", 0.6918, 0.4107, 0.844], ["Sc", 0.0184, 0.3389, 0.821], ["Ta", 0.8873, 0.0608, 0.7557], ["Sc", 0.0898, 0.5522, 0.7596], ["Sc", 0.8695, 0.5316, 0.8165], ["O", 0.6606, 0.9945, 0.8995], ["O", 0.6633, 0.8715, 0.8437], ["O", 0.3303, 0.337, 0.9111], ["O", 0.0016, 0.1624, 0.9067], ["O", 0.8312, 0.1701, 0.6706], ["O", 0.8362, 0.668, 0.6693], ["Sc", 0.7275, 0.7239, 0.7019], ["O", 0.9167, 0.7575, 0.7269], ["O", 0.8284, 0.328, 0.9124], ["O", 0.1683, 0.8329, 0.9628], ["O", 0.3307, 0.1762, 0.9612], ["O", 0.4919, 0.9139, 0.7264], ["Sc", 0.7311, 0.3059, 0.759], ["O", 0.2055, 0.0014, 0.7253], ["O", 0.8297, 0.1727, 0.9613], ["O", 0.1654, 0.3306, 0.6713], ["Sc", 0.8458, 0.0318, 0.8769], ["O", 0.4556, 0.968, 0.8453], ["Sc", 0.325, 0.9105, 0.7037], ["O", 0.4846, 0.4969, 0.8449], ["Sc", 0.1692, 0.1404, 0.6959], ["O", 0.8099, 0.8091, 0.8935], ["O", 0.8218, 0.6572, 0.961], ["O", 0.3943, 0.7765, 0.7907], ["Sc", 0.1438, 0.6322, 0.8756], ["O", 0.0117, 0.0043, 0.6696], ["Sc", 0.1523, 0.1224, 0.8213], ["Sc", 0.5274, 0.3132, 0.8152], ["O", 0.3949, 0.3799, 0.7853], ["O", 0.3538, 0.3359, 0.7197], ["Sc", 0.2765, 0.8608, 0.8107], ["O", 0.1648, 0.3334, 0.9612], ["O", 0.0639, 0.7086, 0.7857], ["O", 0.9205, 0.4637, 0.7272], ["O", 0.0504, 0.1728, 0.7279], ["Sc", 0.1477, 0.1308, 0.931], ["Sc", 0.6533, 0.0579, 0.8225], ["Sc", 0.505, 0.8124, 0.877], ["O", 0.3312, 0.6712, 0.9633], ["Sc", 0.5685, 0.5228, 0.7605], ["O", 0.9354, 0.9125, 0.7737], ["Sc", 0.6903, 0.7068, 0.932], ["Sc", 0.347, 0.5231, 0.6974], ["O", 0.1753, 0.3058, 0.8413], ["O", 0.8389, 0.6958, 0.8362], ["O", 0.1597, 0.7437, 0.7307], ["O", 0.5109, 0.6445, 0.7293], ["O", 0.3521, 0.1802, 0.67], ["O", 0.6704, 0.8391, 0.6703]]}, "definitions": "The barrier for holes is the channel's valence edge less the insulator's, and that for electrons is the insulator's conduction edge less the channel's. By our own rule, the glass's valence edge passes over one filled level for every 20 anions, which in oxides usually puts it 0.2 to 0.7 eV under the highest, and with nitrogen can put it further. Its conduction edge passes over up to as many empty levels that are spread over fewer than ten atoms.", "notes_on_the_results": {"caveats": ["Half or more of this design's stacks partly crystallised, so its mean barriers aren't those of a wholly amorphous insulator."]}, "run_times": ["r²SCAN and HSE06 on the channel's crystal (8 atoms): 8 s on 16 vCPUs (Intel Xeon).", "melt, quench and vibrations of the glass with PET-MAD, 6 runs (104 atoms): 927 to 2,133 s each on 4 vCPUs (AMD EPYC, Intel Xeon).", "r²SCAN relaxation of the glass in the DFT code, 6 runs (104 atoms): 109 to 692 s each on 16 vCPUs (AMD EPYC, Intel Xeon).", "levels of the glass in the DFT code, once with HSE06 and twice with dielectric-dependent PBE0, 6 runs (104 atoms): 247 to 506 s each on 16 vCPUs (AMD EPYC, Intel Xeon).", "melt and quench of the insulator on the channel with PET-MAD, 10 runs (279 atoms): 641 to 1,990 s each on 16 vCPUs (AMD EPYC, Intel Xeon).", "r²SCAN relaxation of the stack in the DFT code, 10 runs (375 atoms): 210 to 721 s each on 16 vCPUs (Intel Xeon)."]}